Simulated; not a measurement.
{"formula": "Ba2CuO3", "space_group": "Immm", "property": "orbital make-up of the electronic states", "method": {"name": "r²SCAN, with Löwdin's projections of the states", "program": "our DFT code", "known_error": "In our tests on 61 crystals, our DFT code and VASP agreed within 0.05 eV on a centre and 1 point on a share nine times in ten, but another choice of orbitals often changes a share by 10 to 60% of itself, and typically moves a centre by 0.1 eV, or by 0.3 for an early metal's d and 0.7 for a metal's p."}, "notes": ["Our DFT code projects the states on free atoms' orbitals, made orthogonal by Löwdin's method, and our own script averages over energy, so counts and shares are approximate.", "A shell's centre is the mean energy of the middle 80% of its filled states, over all its element's atoms, and its marks are the means around their 10% and 90% points. Its count includes its share of the bonds, so a formally empty shell has one too.", "What a shell has below the lowest energy that is counted, as in the 2s bands of N, O and F, is left out, so its count can be short.", "Energies are from the valence-band top, and states are counted down to −12 eV, or −17 for Ba 5p. A shell may have gaps between its marks, so its centre is a mean and needn't be a level. Weight in a distant band can pull a mark far out, and the centre too.", "The shares of the highest filled and the lowest empty state are means over any states that are degenerate with them. Those within 0.3 eV can differ, since a flatter band nearby can outweigh that state.", "The rest of the states lies in shells that aren't named, such as most elements' outer s, or in no orbital, as between the atoms. Most metals' empty p shells aren't projected on, so their neighbours' counts and shares take in part of that weight.", "The empty d shell of Ba is projected on for the shares, and not for the counts.", "The d shell of Ba is wide enough to take in part of the neighbours' states, so its weight in the filled states can be too high.", "These states are calculated without spin–orbit coupling, which would split Ba 5p.", "The remaining notes are on the crystal's structure and ground state.", "r²SCAN can choose the wrong magnetic order, or give one to a crystal that really has none."], "caution": "The crystal's structure or ground state is in some doubt; see the notes after the results.", "values": {"filled_shells": {"Ba 5p": {"electrons_per_atom": 5.8, "centre_eV": -11.75, "lower_mark_eV": -12.3, "upper_mark_eV": -10.7}, "Cu 3d": {"electrons_per_atom": 9.3, "centre_eV": -2.88, "lower_mark_eV": -4.3, "upper_mark_eV": -1.2}, "O 2p": {"electrons_per_atom": 5.3, "centre_eV": -2.45, "lower_mark_eV": -4.5, "upper_mark_eV": -1.1}}, "shares_within_0.3_eV_of_the_valence_band_top_percent": {"O 2p": 56, "Cu 3d": 34, "Ba 5d": 3, "the rest": 7}, "shares_within_0.3_eV_of_the_conduction_band_bottom_percent": {"Cu 3d": 47, "O 2p": 43, "Ba 5d": 4, "the rest": 6}, "shares_of_the_highest_filled_state_percent": {"O 2p": 62, "Cu 3d": 31, "Ba 5d": 2, "the rest": 6}, "shares_of_the_lowest_empty_state_percent": {"Cu 3d": 50, "O 2p": 39, "Ba 5d": 4, "the rest": 7}}, "structure": {"cell": {"a": 3.802, "b": 4.105, "c": 13.09}, "sites": [["Ba", "4i", 0, 0, 0.3544], ["Cu", "2a", 0, 0, 0], ["O", "2d", 0.5, 0, 0.5], ["O", "4i", 0, 0, 0.1469]], "relaxed_in": "r²SCAN", "starting_structure": "a calculated one from the Materials Project"}, "ground_state": {"method": "r²SCAN", "program": "our DFT code", "energy_above_hull_meV_per_atom": 0, "magnetic_order": "antiferromagnetic"}, "notes_on_the_results": {"notes": ["The highest energy at which Ba 5p holds most of the states is −11.21 eV, and the next band begins 5.55 eV above that.", "The remaining notes are on the crystal's structure and ground state.", "Without a U, the gap in r²SCAN of a compound with moments on an open d shell can be several times too narrow."]}, "run_times": {"this_property": ["Our DFT code, r²SCAN single point with density of states, 2 runs (12 atoms, 5×5×5 k-mesh, 1,210-point k-mesh for the density of states, spin-polarised): 75 to 99 s each on 16 vCPUs (AMD EPYC).", "Of these, the runs added for the analysis of the shells used 26 vCPU-minutes.", "Of these, the runs added for the analysis of the band edges used 20 vCPU-minutes."]}}